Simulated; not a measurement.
{"formula": "BaO", "space_group": "Fm-3m", "property": "the cohesive energy, and the share of it that comes from correlation", "method": {"name": "AFQMC on cohesion, starting from the crystal as relaxed in r²SCAN", "program": "Our DFT code; VASP 6.6.1", "as_run": ["Our DFT code calculated the energy by auxiliary-field quantum Monte Carlo (AFQMC) for the structure that r²SCAN relaxed, in a supercell of 8 atoms at one k-point, with a basis made from PBEsol's orbitals. VASP carried it to the infinite crystal by the random-phase approximation (RPA) on Hartree–Fock orbitals."], "by_quantity": ["cohesive energy: AFQMC"], "in_general": "Auxiliary-field quantum Monte Carlo (AFQMC), without a constraint, in a supercell of up to 168 electrons, carried to the infinite crystal by Hartree–Fock and the random-phase approximation (RPA). It leaves out vibrations and spin–orbit coupling. Our DFT code does the random walk, with harder atomic datasets than a ground state's, at their own cutoff. VASP gives Hartree–Fock and the RPA. Our own scripts choose the supercells, extrapolate in the basis and the k-mesh, and add the parts.", "caveats": ["The error is judged from tests against measurements, the walk's noise and the supercell's shape."]}, "notes": ["Our DFT code calculated the energy by auxiliary-field quantum Monte Carlo (AFQMC) for the structure that r²SCAN relaxed, in a supercell of 8 atoms at one k-point, with a basis made from PBEsol's orbitals. VASP carried it to the infinite crystal by the random-phase approximation (RPA) on Hartree–Fock orbitals.", "The error is judged from tests against measurements, the walk's noise and the supercell's shape. Much of it cancels between two forms of one formula, whose corrections have differed by about 0.02 eV per atom in our runs. The walk had 182 orbitals, and was carried to a complete basis by walking with more for each electron in a cell of 2 atoms."], "caution": "Some of these results are doubtful; see the notes after them.", "structure": {"cell": {"a": 5.544}, "sites": [["Ba", "4a", 0, 0, 0], ["O", "4b", 0.5, 0.5, 0.5]], "relaxed_in": "r²SCAN", "starting_structure": "a measured one from the Crystallography Open Database"}, "values": {"cohesive_energy_by_AFQMC_in_eV_per_atom": 5.12, "correction_by_AFQMC_to_the_cohesive_energy_in_eV_per_atom": -0.08, "share_of_the_cohesive_energy_that_comes_from_correlation_in_%": 40}, "notes_on_the_results": {"notes": ["Cohesive energy by AFQMC: 5.12 ± 0.06 eV per atom, from free atoms that are calculated in the same way, without zero-point motion.", "r²SCAN itself gives 5.20 eV per atom, so the correction by AFQMC is −0.08 ± 0.06.", "That correction is under twice its error, so it doesn't quite settle whether the two methods disagree.", "On the same structure, Hartree–Fock gives 3.06 eV per atom, and with the RPA's correlation on its orbitals it gives 4.72. The walk adds 0.40 to that, since the RPA overstates the free atoms' correlation more than the crystal's. So correlation gives 40 ± 1% of the cohesive energy."], "on_the_method": {"uncertainty_of_the_calculation": {"cohesive energy": "0.06 eV per atom"}}}, "run_times": {"this_calculation": ["Our DFT code, PBEsol ground state (2 atoms, 80 k-points): 2 s on 4 vCPUs (Intel Xeon).", "Our DFT code, free-projection AFQMC energy with its PBEsol orbitals (8 atoms, 1 k-point, 56 correlated electrons, 182 orbitals, statistical error of 1.2 meV per atom): 4.6 min on 32 vCPUs (AMD EPYC).", "Our DFT code, free-projection AFQMC energy with its PBEsol orbitals, 3 runs (2 atoms, 1 k-point, 14 correlated electrons): from 17 s (46 orbitals, statistical error of 3.0 meV per atom) to 2.4 min (161 orbitals, statistical error of 3.4 meV per atom) on 16 vCPUs, summing to 3.5 min."]}}